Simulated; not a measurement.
{"material": "amorphous Hf₅₃Zr₂₇Ti₁₅Al₅ oxide", "family": "amorphous high-κ oxides", "design": {"base": "Hf", "second": "Zr", "second_percent": 27, "third": "Al", "third_percent": 5, "fourth": "Ti", "fourth_percent": 15, "nitrogen": 0}, "nominal_atomic_percent": {"Al": 1.68, "Hf": 17.82, "O": 66.39, "Ti": 5.04, "Zr": 9.08}, "method": "One cell of this glass, which learned potentials quenched from the melt and DFT then relaxed. One cell's values scatter about the glass's. Springs kept the hot anions from pairing. So fast a quench leaves more disorder than a real glass has, and the composition may really crystallise or unmix. VASP then calculated the cells in r²SCAN+rVV10 at one k-point, without spin. A cell counts as relaxed if no force is over 0.15 eV/Å. A learned potential proposes how the ions follow a strain or a field, and directions in which it slides are pinned. That can leave one cell's modulus a fifth too high. The moduli are Voigt's averages, an upper bound. Neighbours are counted within 1.32 times the cation's usual distance to its three nearest anions, and their means are over the cations. The mean bond length averages each kind of bond's median. The formation energy is from the elements' crystals and molecules, whose runs had their own cutoff and k-meshes, with no correction. The electrons' responses are plain r²SCAN's. The spectrum is of independent electrons on a finer mesh, with the empty bands raised by HSE06's shift. Tauc's line is fitted where α is 30,000 to 200,000 per cm, and no gap is given where it ends well below the cells' lowest transitions. The index is at 633 nm, from ε∞ in a finite field, with that spectrum's dispersion.", "check_against_measurements": {"summary": "Against measurements on dense films and bulk glasses of oxides and oxynitrides, this method's mean error, and its root-mean-square error in a change, were: density 1% low and 5% (45 cases); Young's modulus 18% low and 21% (29 cases); index 1% high and 3% (34 cases); dielectric constant κ 3% low and 37% (76 cases); Tauc gap 13% low and 23% (31 cases, and 1 with no value). Over amorphous materials of all sorts, they were 1% high and 2% for 50 bond lengths, and 1% high and 13% for 53 coordination numbers. No formation energy or thermal conductivity was compared.", "properties": {"density": {"bar": "met", "least_change_taken_as_resolved": "12%"}, "Young's modulus": {"bar": "missed, with an error in a change of 21% (23% among films), against a bar of 11% and 64% for predicting no change", "least_change_taken_as_resolved": "26%"}, "refractive index": {"bar": "missed, with an error in a change of 4.1% among films, against a bar of 3.5% and 19% for predicting no change", "least_change_taken_as_resolved": "7%"}, "dielectric constant κ": {"bar": "missed, with an error in a change of 37% (45% among films), against a bar of 15% and 90% for predicting no change", "least_change_taken_as_resolved": "57%"}, "Tauc gap": {"bar": "missed, with an error in a change of 23%, against a bar of 9% and 39% for predicting no change", "least_change_taken_as_resolved": "26%"}, "mean bond length": {"bar": "missed, with an error in a change of 2.7% among films, against a bar of 2% and 22% for predicting no change", "least_change_taken_as_resolved": "4%"}, "mean coordination number": {"bar": "missed, with an error in a change of 13% (15% among films), against a bar of 10% and 69% for predicting no change", "least_change_taken_as_resolved": "17%"}}}, "atoms_in_the_cell": {"Al": 2, "Hf": 18, "O": 67, "Ti": 5, "Zr": 9}, "density_g_per_cm3": 7.596, "youngs_modulus_gpa": 158.635, "mean_coordination": 6.471, "mean_bond_length_angstrom": 2.094, "formation_energy_ev_per_atom": -3.619, "bulk_modulus_gpa": 135.437, "shear_modulus_gpa": 60.79, "failures": [], "structure_from_the_learned_potential": {"cubic_cell_side_angstrom": 10.593, "positions_angstrom": {"Al": [[3.768, 6.141, 2.949], [6.191, 3.256, 0.169]], "Hf": [[10.198, 10.08, 6.68], [1.394, 2.61, 7.514], [7.906, 10.473, 1.238], [0.243, 1.769, 3.674], [5.358, 10.072, 8.785], [8.336, 1.029, 8.832], [5.389, 8.882, 3.083], [2.161, 10.161, 8.863], [7.033, 0.771, 5.486], [9.744, 7.9, 9.203], [0.173, 2.359, 0.276], [3.45, 0.781, 5.416], [5.278, 1.748, 2.655], [5.825, 4.369, 5.17], [1.735, 7.991, 4.487], [0.264, 8.838, 1.396], [4.324, 8.398, 6.171], [1.363, 5.425, 10.465]], "O": [[5.575, 9.562, 5.084], [7.236, 2.76, 9.275], [2.305, 2.159, 4.4], [8.282, 6.495, 9.92], [0.636, 3.896, 3.591], [3.829, 10.074, 7.27], [2.709, 9.525, 5.262], [4.768, 3.271, 1.342], [5.934, 7.239, 10.219], [1.187, 0.559, 7.256], [3.763, 9.078, 9.554], [10.586, 7.626, 3.076], [9.062, 9.755, 8.363], [0.068, 8.473, 5.564], [1.93, 6.004, 3.844], [8.199, 9.716, 5.582], [1.846, 9.11, 2.774], [9.934, 2.556, 8.845], [0.405, 7.206, 0.281], [5.193, 1.668, 4.87], [8.905, 4.46, 7.166], [8.793, 1.237, 6.819], [10.577, 5.95, 5.837], [6.989, 1.971, 1.313], [4.034, 7.593, 4.096], [6.716, 5.148, 8.415], [4.164, 8.941, 1.506], [9.034, 8.802, 0.333], [9.284, 0.892, 0.057], [8.479, 1.907, 4.33], [9.538, 10.122, 2.431], [6.384, 0.703, 7.465], [8.623, 7.048, 4.547], [1.863, 3.595, 0.736], [6.892, 2.928, 6.256], [4.844, 3.711, 9.539], [1.63, 9.788, 0.252], [8.758, 5.613, 2.311], [1.786, 4.18, 8.741], [2.681, 7.187, 6.35], [8.436, 7.284, 7.565], [6.338, 3.43, 3.406], [8.649, 4.433, 4.583], [10.546, 0.135, 4.717], [6.923, 10.404, 10.026], [2.706, 6.498, 9.304], [1.739, 1.542, 9.566], [9.704, 2.469, 2.076], [3.915, 0.181, 3.338], [4.053, 4.654, 3.945], [7.237, 4.538, 0.731], [4.457, 1.241, 9.153], [10.099, 4.305, 0.105], [5.658, 8.176, 7.718], [7.326, 8.457, 2.349], [1.329, 1.161, 1.991], [2.887, 6.159, 1.343], [2.009, 4.29, 6.224], [6.647, 6.037, 5.823], [4.01, 0.99, 1.041], [0.1, 2.653, 5.865], [10.584, 6.014, 8.704], [0.816, 8.787, 8.278], [3.304, 2.081, 7.026], [5.403, 6.645, 2.148], [4.642, 4.225, 6.678], [6.549, 0.12, 2.888]], "Ti": [[2.743, 10.492, 1.853], [6.806, 6.843, 8.547], [2.3, 4.094, 4.467], [8.482, 6.112, 6.11], [8.925, 3.012, 5.907]], "Zr": [[3.985, 7.401, 0.128], [10.259, 5.716, 3.825], [9.182, 8.943, 4.082], [5.304, 2.752, 7.795], [8.688, 4.445, 9.189], [8.109, 3.61, 2.531], [7.307, 6.646, 1.233], [3.438, 2.596, 10.5], [1.557, 5.909, 7.411]]}}, "structure_relaxed_by_dft": {"cubic_cell_side_angstrom": 10.568, "positions_angstrom": {"Al": [[3.748, 6.118, 2.947], [6.18, 3.27, 0.146]], "Hf": [[10.154, 10.048, 6.675], [1.404, 2.576, 7.498], [7.89, 10.481, 1.25], [0.215, 1.733, 3.668], [5.358, 10.049, 8.765], [8.307, 1.027, 8.798], [5.34, 8.969, 3.119], [2.16, 10.111, 8.834], [7.008, 0.804, 5.417], [9.711, 7.879, 9.194], [0.184, 2.333, 0.265], [3.512, 0.733, 5.425], [5.264, 1.793, 2.642], [5.78, 4.308, 5.139], [1.692, 7.963, 4.513], [0.266, 8.81, 1.406], [4.294, 8.356, 6.168], [1.356, 5.405, 10.457]], "O": [[5.439, 9.7, 5.139], [7.216, 2.751, 9.239], [2.296, 2.093, 4.41], [8.266, 6.492, 9.889], [0.659, 3.867, 3.573], [3.776, 10.026, 7.286], [2.692, 9.489, 5.245], [4.772, 3.303, 1.325], [5.94, 7.275, 10.186], [1.169, 0.54, 7.253], [3.772, 9.041, 9.539], [10.558, 7.624, 3.079], [9.025, 9.723, 8.361], [0.026, 8.444, 5.573], [1.956, 5.998, 3.828], [8.116, 9.692, 5.561], [1.857, 9.084, 2.787], [9.922, 2.54, 8.813], [0.394, 7.187, 0.276], [5.164, 1.792, 4.83], [8.898, 4.449, 7.136], [8.765, 1.223, 6.785], [0.01, 5.949, 5.798], [6.961, 1.973, 1.291], [4.107, 7.568, 4.11], [6.706, 5.14, 8.384], [4.173, 8.939, 1.51], [9.003, 8.775, 0.356], [9.264, 0.88, 0.046], [8.498, 1.921, 4.292], [9.528, 10.122, 2.42], [6.353, 0.701, 7.428], [8.597, 7.036, 4.525], [1.858, 3.577, 0.762], [6.899, 2.915, 6.225], [4.835, 3.722, 9.502], [1.654, 9.735, 0.256], [8.731, 5.63, 2.307], [1.791, 4.143, 8.747], [2.668, 7.155, 6.33], [8.42, 7.261, 7.53], [6.354, 3.459, 3.361], [8.675, 4.42, 4.556], [10.484, 0.096, 4.703], [6.902, 10.383, 10.019], [2.697, 6.474, 9.279], [1.745, 1.518, 9.549], [9.691, 2.452, 2.053], [3.951, 0.167, 3.325], [4.03, 4.605, 3.918], [7.26, 4.54, 0.675], [4.473, 1.235, 9.166], [10.08, 4.287, 0.117], [5.653, 8.16, 7.676], [7.258, 8.498, 2.354], [1.308, 1.127, 1.98], [2.841, 6.16, 1.346], [2.001, 4.25, 6.216], [6.626, 5.978, 5.779], [3.984, 1.028, 1.076], [0.112, 2.608, 5.842], [10.548, 5.973, 8.691], [0.81, 8.739, 8.252], [3.312, 2.04, 7.026], [5.358, 6.577, 2.076], [4.626, 4.203, 6.675], [6.59, 0.204, 3.002]], "Ti": [[2.732, 10.453, 1.844], [6.792, 6.839, 8.515], [2.296, 4.02, 4.458], [8.45, 6.091, 6.069], [8.923, 3.01, 5.897]], "Zr": [[3.981, 7.374, 0.139], [10.25, 5.695, 3.804], [9.128, 8.941, 4.072], [5.308, 2.734, 7.784], [8.681, 4.452, 9.173], [8.115, 3.619, 2.489], [7.271, 6.664, 1.232], [3.429, 2.607, 10.469], [1.559, 5.872, 7.412]]}}, "run_times": ["melt and quench on the learned potential PET-MAD-S 1.6 (with VASP's single points, to correct its pressure), 6 runs (99 to 101 atoms): 4,693 to 10,815 s each on 4 vCPUs (AMD EPYC, Intel Xeon).", "r²SCAN+rVV10 relaxation in VASP, 6 runs (99 to 101 atoms): 492 to 1,684 s each on 16 vCPUs (AMD EPYC, Intel Xeon).", "r²SCAN response to a field in VASP, 4 runs (101 atoms): 1,739 to 2,187 s each on 16 vCPUs (AMD EPYC).", "r²SCAN+rVV10 force constants in VASP, 4 runs (101 atoms): 813 to 1,020 s each on 16 vCPUs (AMD EPYC, Intel Xeon).", "r²SCAN+rVV10 elastic constants in VASP, 6 runs (99 to 101 atoms): 1,218 to 2,927 s each on 16 vCPUs (AMD EPYC, Intel Xeon).", "HSE06 levels in VASP, 4 runs (101 atoms): 277 to 307 s each on 16 vCPUs (AMD EPYC).", "r²SCAN optical spectrum in VASP, 4 runs (101 atoms): 989 to 1,489 s each on 16 vCPUs (AMD EPYC, Intel Xeon)."]}